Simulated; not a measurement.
{"material": "A free film of polar orthorhombic (Pca2₁) ZrO2 with (101) faces, 8 layers of cations thick, at its crystal's own lattice, with 3 × (NH3 taken up) on each face of the cell", "series": ["A free film of polar orthorhombic (Pca2₁) ZrO2 with (101) faces, 8 layers of cations thick, at its crystal's own lattice, with both faces ended alike. What changes is the ending.", "A free film of a compound in the phase polar orthorhombic (Pca2₁) with (101) faces, 8 layers of cations thick, at its crystal's own lattice, with 3 × (NH3 taken up) on each face of the cell. What changes is the compound.", "A free film of ZrO2 with faces that come from the fluorite cube's {110}, 8 layers of cations thick, at its crystal's own lattice, with 3 × (NH3 taken up) on each face of the cell. What changes is the phase and its face.", "A free film of polar orthorhombic (Pca2₁) ZrO2 with (101) faces, 8 layers of cations thick, at its crystal's own lattice, with n × (NH3 taken up) on each face of the cell. What changes is the number n."], "method": "Plane-wave PAW DFT in VASP 6.6.1, with static nuclei and a 600 eV cutoff, on a neutral periodic film of Zr16O32H18N6 with 14 Å of vacuum and a dipole correction. It was cut from the crystal's r²SCAN+rVV10 structure (indexed on a cell of 5.273, 5.062 and 5.085 Å at 90.0°, 90.0° and 90.0°), with a face of 5.062 × 7.325 Å at 90.0°. Energies are on a 2×1 k-mesh that is shifted off Γ. Levels are on a 2×2 one with Γ, which can miss a band's edge, and so are HSE06's energies, as differences from r²SCAN+rVV10's. One-shot HSE06 is HSE06's energy and levels on r²SCAN+rVV10's orbitals, without self-consistency. There is no vibrational energy, substrate or electrode. The learned potential PET-MAD, with an electrostatic term of ours, relaxed 2066 arrangements of a face on 2 cuts of the crystal, with the inside held, and then 117 whole films. It also relaxed 6 starts made from the forms that like films take at another thickness or strain, in a smaller cell or in a like compound. This film comes from such a start. With steps from PET-MAD, r²SCAN+rVV10 relaxed 5 structures, and this is the lowest that keeps the phase. The others ended +0.09, +0.11, +0.75 and -0.76 eV from it. No larger cell was searched, and no other phase unless this film or a like one fell into it. Every atom was free, with no symmetry. The other functionals' values are single points on that structure and on its crystal's. By our own marks, a film keeps its phase if at most a twentieth of its middle layers' bonds break, as few are new, and as vectors they lie within 0.35 Å of the crystal's on average. A bond that moves by over 1.2 Å counts as broken.", "known_errors": ["r²SCAN+rVV10's adsorption energies of water, with no vibrations, against 10 heats measured on oxides' powders: 39% off on average (our mark is 25%), and 10 are too large in size; the changes between them are 59% off (mark 50%), and 26 of 33 go the right way. This missed our marks.", "r²SCAN+rVV10's adsorption energies of water and ammonia, with no vibrations, against 6 from thermal desorption off single faces of TiO2 and MgO: 24% off on average (our mark is 25%), and 5 are too large in size; the changes between them are 40% off (mark 50%), and 6 of 6 go the right way. This met our marks.", "r²SCAN+rVV10's surface energies with water, against 7 measured on powders: 62% off on average (our mark is 25%), and 0 are too large in size; the changes between them are 92% off (mark 50%), and 13 of 17 go the right way. This missed our marks.", "The crystals' ionisation energies in HSE06, one-shot or self-consistent, against 9 from photoemission on oxides and GaN: 7% off on average (our mark is 10%), and 3 are too large in size; the changes between them are 71% off (mark 50%), and 24 of 27 go the right way. This missed our marks.", "A search with twice the effort, from another seed, found a lower form, by over 0.02 J/m², in 3 of 34 films with an ending or moved ions that keep their phase. The largest gain was 0.09 J/m², or 8% of their mean surface energy.", "The records give the forms so found, but a film with no such start may have missed as much.", "With hydrogen on the faces, the levels depend on which of several nearly tied arrangements is lowest. In 33 of our first 94 watered films with several forms, those within 0.1 eV of each other differed by over 0.5 eV in the vacuum's step, and by up to 1.9 eV, or 30% of an ionisation energy.", "In PBEsol, Quantum ESPRESSO's energies for each area differ from VASP's by 1.1% on average, in 82 of our bare films.", "On average over the 319 of our bare ZrO2 films that had both, one-shot HSE06 differs from self-consistent HSE06 by 0.2% in the energy for each area, +0.05 eV (+0.6%) in the ionisation energy and +0.12 eV (+2.4%) in the gap."], "doubts": ["Some of these results are doubtful; see the notes after them."], "thickness_at_the_crystal's_density_nm": 1.46, "r²SCAN+rVV10_phase": "Of the 81 bonds that its middle has as cut, it has broken 3, and it has made 3 new. As vectors they lie 0.33 Å from the crystal's. The coordination there is 6.3. So it keeps its phase. It is only metastable, as another film that was found lies 0.76 eV a cell (48 meV per cation) lower in r²SCAN+rVV10, at the same lattice. Of the 81 bonds that that one's middle has as cut, it has broken 17, and it has made 8 new. As vectors they lie 0.70 Å from the crystal's. The coordination there is 6.7. So it has left its phase, as it was cut. Of the compound's crystals that we calculated, each turned and strained to fit, the nearest to its middle is polar orthorhombic (Pca2₁), with the atoms a root-mean-square 0.06 Å off, and the next is non-polar orthorhombic (Pbcn), at 0.35 Å. So it may be the same phase turned or shifted.", "energies": {"about": "The film's energy over that of its crystal and the gases, for the area of its two faces, so it's their mean. The cell takes up 6 NH3, as free molecules at 0 K.", "excess_energy_J_per_m2": {"r²SCAN+rVV10": 0.633, "r²SCAN": 0.603, "PBEsol": 0.5, "LDA": 0.262, "one-shot HSE06": 0.662, "spread_as_percent_of_the_main_value": 63}, "the_compound's_usual_phase": "monoclinic (P2₁/c)", "the_film's_energy_over_that_phase's_crystal_and_the_gases_meV_per_cation": {"r²SCAN+rVV10": 217.9, "r²SCAN": 224.3, "PBEsol": 196.9, "LDA": 115.9, "one-shot HSE06": 253.8}, "its_own_crystal's_part_of_that_meV_per_cation": {"r²SCAN+rVV10": 34.8, "r²SCAN": 50.0, "PBEsol": 52.3, "LDA": 40.1, "one-shot HSE06": 62.4}, "coverage": "8.09 × (NH3 taken up) per nm²", "energy_of_the_change_from_the_bare_film_eV": {"for": "each (NH3 taken up)", "r²SCAN+rVV10": -1.165, "r²SCAN": -1.002, "PBEsol": -0.991, "LDA": -1.358, "one-shot HSE06": -0.863, "methods_agree_on_the_sign": "yes"}}, "r²SCAN+rVV10_stress": {"about": "The film's stress beyond its crystal's, as the mean of its two faces. It's positive where a face would shrink, and x is along the cell's first axis.", "excess_stress_N_per_m": {"xx": -2.51, "yy": -0.28, "xy": 1.52}}, "r²SCAN+rVV10_polarisation": {"the_crystal's_bound_charge_by_formal_charges": "0.91 e on each face of the cell (39 μC/cm²), positive on the bottom", "cations'_mean_shift_against_the_anions_along_x_y_and_the_normal_A": {"in_the_crystal": [0.0, -0.201, -0.208], "in_the_film's_middle": [0.002, -0.116, -0.03]}, "about_that_shift": "The film's is the crystal's, plus the mean change in each middle cation's offset from the centre of the 8 anions that are its nearest in the unstrained crystal.", "that_shift_in_the_middle_along_the_crystal's_as_percent_of_it": 35}, "levels_eV": {"the_top's_vacuum_over_the_bottom's": {"r²SCAN+rVV10": 1.19, "r²SCAN": 1.2, "PBEsol": 1.06, "LDA": 1.05}, "about_the_edges": "Against the vacuum beside each face. The film's own edges are its last filled and first empty levels, wherever in the film they lie. The crystal's edges are those of the bulk, placed by the mean potential at the middle layers' cations, so they leave out surface states and confinement.", "the_film's_own_edges": {"r²SCAN+rVV10": {"top": {"ionisation_energy": 4.47, "electron_affinity": 1.89}, "bottom": {"ionisation_energy": 3.27, "electron_affinity": 0.7}, "gap": 2.57}, "one-shot HSE06": {"top": {"ionisation_energy": 5.17, "electron_affinity": 1.9}, "bottom": {"ionisation_energy": 3.98, "electron_affinity": 0.71}, "gap": 3.27}}, "the_crystal's_edges": {"r²SCAN+rVV10": {"top": {"ionisation_energy": 5.39, "electron_affinity": 1.0}, "bottom": {"ionisation_energy": 4.19, "electron_affinity": -0.19}, "gap": 4.38}, "one-shot HSE06": {"top": {"ionisation_energy": 6.13, "electron_affinity": 0.53}, "bottom": {"ionisation_energy": 4.94, "electron_affinity": -0.66}, "gap": 5.6}}, "change_in_the_crystal's_ionisation_energy_from_the_bare_film_as_the_faces'_mean": {"r²SCAN+rVV10": -2.0, "one-shot HSE06": -1.99, "methods_agree_on_the_sign": "yes"}}, "r²SCAN+rVV10_structure": {"about": "Coordinations are Hoppe's effective ones, with their weighted bond lengths. An anion's charge is Bader's, with its hydrogens'. A face's anions are those down to 1.2 Å under its outer layer of cations.", "space_group_within_0.05_A": "P1", "its_cut_leaves_two_like_faces": false, "the_crystal": {"coordination": 6.8, "bond_A": 2.148, "bader_charge_e": 2.68, "anions": ["4 O on 3 cations at 2.12 Å, -1.33 e", "4 O on 4 cations at 2.19 Å, -1.35 e"]}, "layers_of_cations_from_the_top": {"coordination": [6.4, 6.2, 6.5, 6.4, 6.2, 6.4, 5.9, 6.4], "bond_A": [2.162, 2.127, 2.138, 2.134, 2.122, 2.129, 2.12, 2.143], "bader_charge_e": [2.64, 2.68, 2.69, 2.68, 2.68, 2.68, 2.66, 2.64]}, "spacings_between_them_A": [1.767, 1.91, 1.867, 1.864, 1.734, 2.062, 1.615], "their_changes_from_the_crystal's_percent": [-3.4, 4.4, 2.0, 1.9, -5.3, 12.7, -11.8], "each_face's_anions_and_any_foreign_ones_inside": {"top": ["1 NH2 on 2 cations at 2.30 Å, -0.62 e", "2 NH3 on 1 cation at 2.38 Å, +0.04 e", "1 O on 2 cations at 2.00 Å, -1.27 e", "3 O on 3 cations at 2.12 Å, -1.32 e", "1 OH on 1 cation at 2.17 Å, -0.73 e"], "bottom": ["1 NH2 on 2 cations at 2.33 Å, -0.66 e", "2 NH3 on 1 cation at 2.45 Å, +0.04 e", "4 O on 3 cations at 2.13 Å, -1.32 e", "1 OH on 1 cation at 2.15 Å, -0.72 e"]}, "cell_A": [[5.062, 0.0, 0.0], [0.0, 7.325, 0.0], [0.0, 0.0, 32.7]], "fractional_positions": {"H": "0.5761 0.2277 0.7852; 0.9445 0.3674 0.7835; 0.5484 0.6696 0.7793; 0.4866 0.8867 0.7656; 0.9260 0.9565 0.7602; 0.1899 0.2648 0.7588; 0.3176 0.7128 0.7452; 0.0683 0.4598 0.7411; 0.1549 0.9716 0.7255; 0.7445 0.5265 0.2775; 0.8550 0.3192 0.2697; 0.8245 0.9024 0.2661; 0.4214 0.2496 0.2399; 0.1426 0.7285 0.2374; 0.6363 0.0796 0.2369; 0.4356 0.6453 0.2277; 0.1699 0.5204 0.2180; 0.3371 0.0621 0.2148", "O": "0.5149 0.1632 0.7615; 0.5787 0.4735 0.6996; 0.0805 0.6002 0.6977; 0.5015 0.9904 0.6907; 0.0619 0.2212 0.6673; 0.4748 0.7235 0.6413; 0.9512 0.8439 0.6406; 0.5306 0.2575 0.6372; 0.9762 0.4893 0.6069; 0.5475 0.9871 0.5872; 0.0682 0.0938 0.5823; 0.5121 0.5195 0.5781; 0.0670 0.7497 0.5473; 0.4986 0.2467 0.5320; 0.9791 0.3458 0.5258; 0.5459 0.7814 0.5235; 0.0111 0.0013 0.4846; 0.5343 0.5037 0.4748; 0.5168 0.0439 0.4701; 0.0501 0.5986 0.4674; 0.0451 0.2695 0.4319; 0.4739 0.7696 0.4220; 0.5281 0.2920 0.4112; 0.9534 0.8637 0.4096; 0.0104 0.4883 0.3681; 0.4262 0.0180 0.3636; 0.5018 0.5694 0.3598; 0.9131 0.0895 0.3404; 0.0010 0.7742 0.3191; 0.3730 0.2863 0.3115; 0.4854 0.8001 0.2991; 0.9621 0.9734 0.2527", "N": "0.4984 0.7534 0.7559; 0.0176 0.3394 0.7553; 0.9567 0.9578 0.7295; 0.8597 0.4259 0.2896; 0.4389 0.1118 0.2391; 0.2530 0.6099 0.2379", "Zr": "0.7305 0.2109 0.7050; 0.7380 0.7380 0.6937; 0.2680 0.4764 0.6522; 0.2850 0.0050 0.6385; 0.7602 0.7389 0.5894; 0.7506 0.2696 0.5844; 0.2849 0.0015 0.5329; 0.2871 0.5269 0.5267; 0.7621 0.2695 0.4765; 0.7526 0.7825 0.4691; 0.2603 0.0391 0.4222; 0.2698 0.5141 0.4174; 0.7102 0.8183 0.3606; 0.6956 0.3036 0.3529; 0.2329 0.5588 0.3120; 0.2297 0.0150 0.3027"}}, "notes_on_the_results": {"doubts": ["By formal charges, the crystal's polarisation and any moved ions leave over 11 μC/cm² on each face. So its energy and stress include those of the field and the changed polarisation throughout it, and aren't its faces' own.", "Any faces with which it leaves its phase are passed over, so its faces needn't be those that it has at other thicknesses.", "The bare film that its change counts from is only metastable, 0.24 J/m² over one that has left the phase, in r²SCAN+rVV10.", "No barrier towards the lower film was calculated, so this one may only rest on a shoulder on the way there."]}, "run_times": ["a crystal's r²SCAN+rVV10 relaxation in VASP, with steps from PET-MAD, 10 runs (12 to 24 atoms): 274 to 1,537 s each on 16 vCPUs (AMD EPYC, Intel Xeon).", "a search of the faces with the learned potential PET-MAD, 6 runs (48 to 72 atoms): 233 to 1,855 s each on 16 vCPUs (AMD EPYC, Intel Xeon).", "a film's r²SCAN+rVV10 relaxation in VASP, with steps from PET-MAD, 15 runs (48 to 72 atoms): 327 to 2,246 s each on 16 vCPUs (AMD EPYC, Intel Xeon).", "relaxations with the learned potential PET-MAD, 7 runs (48 to 72 atoms): 41 to 125 s each on 8 vCPUs (AMD EPYC, Intel Xeon).", "a film's single points in VASP, in r²SCAN+rVV10, r²SCAN, PBEsol and the LDA, with Bader's charges by critic2, 2 runs (48 to 72 atoms): 730 to 985 s each on 16 vCPUs (AMD EPYC).", "a film's one-shot HSE06 single point in VASP, after one in r²SCAN+rVV10, 2 runs (48 to 72 atoms): 880 to 1,188 s each on 16 vCPUs (AMD EPYC, Intel Xeon).", "a crystal's single points in VASP, in r²SCAN+rVV10, r²SCAN, PBEsol and the LDA, with Bader's charges by critic2 (12 atoms): 180 s on 8 vCPUs (AMD EPYC).", "a crystal's one-shot HSE06 single point in VASP, after one in r²SCAN+rVV10, 3 runs (12 atoms): 143 to 197 s each on 8 vCPUs (AMD EPYC, Intel Xeon).", "a crystal's single points in VASP, in r²SCAN+rVV10, r²SCAN, PBEsol and the LDA, with Bader's charges by critic2, 2 runs (12 atoms): 179 to 240 s each on 16 vCPUs (AMD EPYC).", "a film's HSE06 single point in VASP, after one in r²SCAN+rVV10 (48 atoms): 4,817 s on 32 vCPUs (Intel Xeon).", "a crystal's HSE06 single point in VASP, after one in r²SCAN+rVV10 (12 atoms): 1,358 s on 32 vCPUs (AMD EPYC).", "a crystal's r²SCAN+rVV10 relaxation in VASP, with steps from PET-MAD, 2 runs (12 atoms): 330 to 446 s each on 8 vCPUs (Intel Xeon).", "a molecule's r²SCAN+rVV10 relaxation in VASP, and its single points in the other functionals (4 atoms): 344 s on 16 vCPUs (Intel Xeon)."]}